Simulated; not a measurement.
{"formula": "Tl3Sm2DyS6", "space_group": "C2/m", "property": "effective masses", "method": {"name": "r²SCAN+rVV10 without spin–orbit coupling or phonons, as the bare bands' conductivity masses, averaged over each edge's carriers at 300 K", "program": "Our DFT code and BoltzTraP2 26.3.1", "known_error": "We have no test with 4f electrons in the core, and in our tests against HSE06 with spin–orbit coupling, r²SCAN's mean masses were 8% off for the electrons of 12 semiconductors and 13% off for the holes of nine, which were mostly too light."}, "notes": ["A carrier's mass is the harmonic mean over directions.", "The distance to the next band is the least at one k-point, among the states within 0.1 eV of the edge.", "Real 4f levels, which are left out, can lie within the gap, and then take the place of a band edge.", "Coordinates of k are in the reciprocal axes of the conventional cell.", "The remaining notes are on the crystal's structure and ground state.", "Sm and Dy are calculated as trivalent, with their 4f electrons held in the core, so those moments and levels are left out. Their PAW files are pslibrary's, regenerated with an added f projector that was set by agreement with VASP.", "Sm's empty 4f level may really lie below the conduction band, and narrow the gap.", "The gap in r²SCAN+rVV10 is typically 20 to 30% too narrow, by our tests.", "The ground state's values with spin–orbit coupling are our DFT code's without it, plus the changes that VASP finds in r²SCAN, since our DFT code can't add it with our PAW files that hold 4f electrons in the core."], "values": {"electron_mass_mₑ": 0.91, "electron_masses_by_direction_mₑ": {"along a": 0.62, "along b": 0.66, "normal to the ab plane": 6.5}, "electron_density_of_states_mass_mₑ": 3.9, "effective_density_of_conduction_states_at_300_K_per_cm3": 1.9e+20, "conduction_bottom_at": "zone-boundary point k = (0.5, 0.5, −0.5)", "distance_to_the_next_conduction_band_eV": 0.04, "hole_mass_mₑ": 0.36, "hole_masses_by_direction_mₑ": {"normal to the ab plane": 0.21, "along a": 0.55, "along b": 0.55}, "hole_density_of_states_mass_mₑ": 0.39, "effective_density_of_valence_states_at_300_K_per_cm3": 6e+18, "valence_top_at": "zone-boundary point k = (0, 0, 0.5)", "distance_to_the_next_valence_band_eV": 1.06}, "structure": {"cell": {"a": 7.014, "b": 12.148, "c": 7.805, "beta": 107.43}, "sites": [["Tl", "2a", 0, 0, 0], ["Tl", "4g", 0, 0.3325, 0], ["Sm", "4h", 0, 0.1667, 0.5], ["Dy", "2d", 0, 0.5, 0.5], ["S", "4i", 0.2405, 0, 0.7039], ["S", "8j", 0.2314, 0.3363, 0.7025]], "relaxed_in": "r²SCAN+rVV10", "starting_structure": "a calculated one from the Alexandria database"}, "ground_state": {"method": "r²SCAN+rVV10", "program": "our DFT code", "energy_above_hull_meV_per_atom": 1, "magnetic_order_without_4f_moments": "none"}, "run_times": {"this_property": ["Our DFT code, r²SCAN+rVV10 single point with band energies, 6 runs (12 atoms, 30 k-points): from 7 s (bands at 55 k-points) to 31 s (bands at 320 k-points) on 16 vCPUs (Intel Xeon), summing to 2.3 min.", "BoltzTraP2, band interpolation and Boltzmann transport (12 atoms, 4 bands, 698 irreducible k-points): 48 s on 4 vCPUs (AMD EPYC).", "Together these used 41 vCPU-minutes."]}}